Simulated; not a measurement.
{"series": "A molecule breaks one of a surface atom's bonds (the etchant: HF; the surface: α-cristobalite SiO₂(101) with 4.9 single silanols per nm²; the site: 1; the bond: to *O (a back bond); the atom's end groups: F₂; the atom's bonds to the solid: 2; the earlier steps: 1 × HF; the reacting element: Ge)", "what_changes": "the proton's relay", "about": "These values are gathered from the members' own records, and the series may have further members that aren't given here. A pair of members is compared in the methods that have both. The methods disagree on it if two put it in opposite orders, each by more than any stated margin, and it's otherwise too close to tell if one is within that margin. Signs are counted likewise. A percentage is null where the mean size is within the margin. Agreement between methods doesn't show that they're right.", "quantities": [{"quantity": "the barrier from the lowest earlier minimum on the surface to the saddle, in eV", "methods_and_checks": ["Plane-wave PAW DFT on slabs in VASP 6.6.1, with no zero-point terms. A learned potential proposed the structures, r²SCAN+rVV10 converged them, and any other method is a single point on those. Where 17 saddles from the same search were set against experiments, mostly for small molecules on silicon and metals, r²SCAN+rVV10's energy from the gas was off by 0.38 eV on average (70% of their mean size), and too low in 16. Against seven measured activation energies of eliminations from silanes, halodisilanes and germanes in the gas, r²SCAN+rVV10 with zero-point terms was off by 0.18 eV on average (8%), and missed our mark on the changes between like reactions (0.28 eV off, or about 100% of their mean size). On those molecules ωB97M-V (7%) and CCSD(T) (5%) met our marks. The highest step of one atom's removal didn't predict the measured activation energies of eight whole etches of Si and SiO₂, and missed our mark. Three of those, all by halogens or their atoms, had a stage for which no path to a stable product was found, and the other five were off by 0.8 eV on average (about 80%). These checks, and any counts of repeated searches, are from calculations in our DFT code, another code. The quickest 26 of 28 steps that were searched afresh in both codes had the same sort of outcome, though in one a search found only a part of the path. Their r²SCAN+rVV10 barriers and other energies differed by a mean 0.018 eV (under 2%), and by at most 0.05 eV but for two reaction energies (0.13 and 0.28 eV), whose searches probably found different products. The other 2 weren't compared. RPBE has no dispersion term, so can put a state that dispersion binds, as it does a large adsorbed molecule, far too high. The methods' agreement is therefore also counted without it. A value “on a cluster” is a hybrid's on the slab, corrected to the named method on a cluster that is cut from it, and so isn't independent of that hybrid's."], "members": [{"member": "H₂O", "note": "Its own record lists a doubt. Its saddle is very loose, or another motion's.", "r²SCAN+rVV10": 0.84, "CCSD(T) on a cluster": 0.96, "HSE06-D3(BJ)": 0.97, "rev-vdW-DF2": 0.91, "RPBE": 1.4, "ωB97M-V on a cluster": 0.87}, {"member": "none", "r²SCAN+rVV10": 0.81, "HSE06-D3(BJ)": 0.97, "rev-vdW-DF2": 0.85, "RPBE": 1.0, "ωB97M-V on a cluster": 0.95}], "agreement": {"margin": 0.03, "all methods but CCSD(T) on a cluster and RPBE and ωB97M-V on a cluster": {"on_each_member's_sign": {"agree": 2, "disagree": 0}, "on_each_pair's_order": {"agree": 0, "disagree": 0, "too_close_to_tell": 1}}, "all methods": {"on_each_member's_sign": {"agree": 2, "disagree": 0}, "on_each_pair's_order": {"agree": 0, "disagree": 1}}, "HSE06-D3(BJ) against r²SCAN+rVV10": {"on_each_member's_sign": {"agree": 2, "disagree": 0}, "on_each_pair's_order": {"agree": 0, "disagree": 0, "too_close_to_tell": 1}, "mean_difference": 0.145, "mean_absolute_difference_as_percent_of_the_mean_size": 17.6, "mean_absolute_difference_in_changes_between_members_as_percent_of_their_mean_size": null}, "rev-vdW-DF2 against r²SCAN+rVV10": {"on_each_member's_sign": {"agree": 2, "disagree": 0}, "on_each_pair's_order": {"agree": 0, "disagree": 0, "too_close_to_tell": 1}, "mean_difference": 0.055, "mean_absolute_difference_as_percent_of_the_mean_size": 6.7, "mean_absolute_difference_in_changes_between_members_as_percent_of_their_mean_size": null}, "RPBE against r²SCAN+rVV10": {"on_each_member's_sign": {"agree": 2, "disagree": 0}, "on_each_pair's_order": {"agree": 0, "disagree": 0, "too_close_to_tell": 1}, "mean_difference": 0.375, "mean_absolute_difference_as_percent_of_the_mean_size": 45.5, "mean_absolute_difference_in_changes_between_members_as_percent_of_their_mean_size": null}, "ωB97M-V on a cluster against r²SCAN+rVV10": {"on_each_member's_sign": {"agree": 2, "disagree": 0}, "on_each_pair's_order": {"agree": 0, "disagree": 0, "too_close_to_tell": 1}, "mean_difference": 0.085, "mean_absolute_difference_as_percent_of_the_mean_size": 10.3, "mean_absolute_difference_in_changes_between_members_as_percent_of_their_mean_size": null}}}, {"quantity": "the largest rise on the whole way from the reactants to the products, any desorption included, in eV", "methods_and_checks": ["Plane-wave PAW DFT on slabs in VASP 6.6.1, with no zero-point terms. A learned potential proposed the structures, r²SCAN+rVV10 converged them, and any other method is a single point on those. Where 17 saddles from the same search were set against experiments, mostly for small molecules on silicon and metals, r²SCAN+rVV10's energy from the gas was off by 0.38 eV on average (70% of their mean size), and too low in 16. Against seven measured activation energies of eliminations from silanes, halodisilanes and germanes in the gas, r²SCAN+rVV10 with zero-point terms was off by 0.18 eV on average (8%), and missed our mark on the changes between like reactions (0.28 eV off, or about 100% of their mean size). On those molecules ωB97M-V (7%) and CCSD(T) (5%) met our marks. The highest step of one atom's removal didn't predict the measured activation energies of eight whole etches of Si and SiO₂, and missed our mark. Three of those, all by halogens or their atoms, had a stage for which no path to a stable product was found, and the other five were off by 0.8 eV on average (about 80%). These checks, and any counts of repeated searches, are from calculations in our DFT code, another code. The quickest 26 of 28 steps that were searched afresh in both codes had the same sort of outcome, though in one a search found only a part of the path. Their r²SCAN+rVV10 barriers and other energies differed by a mean 0.018 eV (under 2%), and by at most 0.05 eV but for two reaction energies (0.13 and 0.28 eV), whose searches probably found different products. The other 2 weren't compared. RPBE has no dispersion term, so can put a state that dispersion binds, as it does a large adsorbed molecule, far too high. The methods' agreement is therefore also counted without it. A value “on a cluster” is a hybrid's on the slab, corrected to the named method on a cluster that is cut from it, and so isn't independent of that hybrid's."], "members": [{"member": "H₂O", "note": "Its own record lists a doubt. It includes the relay's own desorption.", "r²SCAN+rVV10": 1.24, "CCSD(T) on a cluster": 1.11, "HSE06-D3(BJ)": 1.2, "rev-vdW-DF2": 1.14, "RPBE": 1.4, "ωB97M-V on a cluster": 1.15}, {"member": "none", "r²SCAN+rVV10": 0.81, "HSE06-D3(BJ)": 0.97, "rev-vdW-DF2": 0.85, "RPBE": 1.0, "ωB97M-V on a cluster": 0.95}], "agreement": {"margin": 0.03, "all methods but CCSD(T) on a cluster and RPBE and ωB97M-V on a cluster": {"on_each_member's_sign": {"agree": 2, "disagree": 0}, "on_each_pair's_order": {"agree": 1, "disagree": 0}}, "all methods": {"on_each_member's_sign": {"agree": 2, "disagree": 0}, "on_each_pair's_order": {"agree": 1, "disagree": 0}}, "HSE06-D3(BJ) against r²SCAN+rVV10": {"on_each_member's_sign": {"agree": 2, "disagree": 0}, "on_each_pair's_order": {"agree": 1, "disagree": 0}, "mean_difference": 0.06, "mean_absolute_difference_as_percent_of_the_mean_size": 9.8, "mean_absolute_difference_in_changes_between_members_as_percent_of_their_mean_size": 46.5}, "rev-vdW-DF2 against r²SCAN+rVV10": {"on_each_member's_sign": {"agree": 2, "disagree": 0}, "on_each_pair's_order": {"agree": 1, "disagree": 0}, "mean_difference": -0.03, "mean_absolute_difference_as_percent_of_the_mean_size": 6.8, "mean_absolute_difference_in_changes_between_members_as_percent_of_their_mean_size": 32.6}, "RPBE against r²SCAN+rVV10": {"on_each_member's_sign": {"agree": 2, "disagree": 0}, "on_each_pair's_order": {"agree": 1, "disagree": 0}, "mean_difference": 0.175, "mean_absolute_difference_as_percent_of_the_mean_size": 17.1, "mean_absolute_difference_in_changes_between_members_as_percent_of_their_mean_size": 7.0}, "ωB97M-V on a cluster against r²SCAN+rVV10": {"on_each_member's_sign": {"agree": 2, "disagree": 0}, "on_each_pair's_order": {"agree": 1, "disagree": 0}, "mean_difference": 0.025, "mean_absolute_difference_as_percent_of_the_mean_size": 11.2, "mean_absolute_difference_in_changes_between_members_as_percent_of_their_mean_size": 53.5}}}, {"quantity": "the saddle's energy from the gas, in eV", "methods_and_checks": ["Plane-wave PAW DFT on slabs in VASP 6.6.1, with no zero-point terms. A learned potential proposed the structures, r²SCAN+rVV10 converged them, and any other method is a single point on those. Where 17 saddles from the same search were set against experiments, mostly for small molecules on silicon and metals, r²SCAN+rVV10's energy from the gas was off by 0.38 eV on average (70% of their mean size), and too low in 16. Against seven measured activation energies of eliminations from silanes, halodisilanes and germanes in the gas, r²SCAN+rVV10 with zero-point terms was off by 0.18 eV on average (8%), and missed our mark on the changes between like reactions (0.28 eV off, or about 100% of their mean size). On those molecules ωB97M-V (7%) and CCSD(T) (5%) met our marks. The highest step of one atom's removal didn't predict the measured activation energies of eight whole etches of Si and SiO₂, and missed our mark. Three of those, all by halogens or their atoms, had a stage for which no path to a stable product was found, and the other five were off by 0.8 eV on average (about 80%). These checks, and any counts of repeated searches, are from calculations in our DFT code, another code. The quickest 26 of 28 steps that were searched afresh in both codes had the same sort of outcome, though in one a search found only a part of the path. Their r²SCAN+rVV10 barriers and other energies differed by a mean 0.018 eV (under 2%), and by at most 0.05 eV but for two reaction energies (0.13 and 0.28 eV), whose searches probably found different products. The other 2 weren't compared. RPBE has no dispersion term, so can put a state that dispersion binds, as it does a large adsorbed molecule, far too high. The methods' agreement is therefore also counted without it. A value “on a cluster” is a hybrid's on the slab, corrected to the named method on a cluster that is cut from it, and so isn't independent of that hybrid's."], "members": [{"member": "H₂O", "note": "Its own record lists a doubt. Its saddle is very loose, or another motion's.", "r²SCAN+rVV10": -0.71, "CCSD(T) on a cluster": -0.34, "HSE06-D3(BJ)": -0.46, "rev-vdW-DF2": -0.53, "RPBE": 0.57, "ωB97M-V on a cluster": -0.48}, {"member": "none", "r²SCAN+rVV10": 0.11, "HSE06-D3(BJ)": 0.35, "rev-vdW-DF2": 0.22, "RPBE": 0.69, "ωB97M-V on a cluster": 0.35}], "agreement": {"margin": 0.03, "all methods but CCSD(T) on a cluster and RPBE and ωB97M-V on a cluster": {"on_each_member's_sign": {"agree": 2, "disagree": 0}, "on_each_pair's_order": {"agree": 1, "disagree": 0}}, "all methods": {"on_each_member's_sign": {"agree": 1, "disagree": 1}, "on_each_pair's_order": {"agree": 1, "disagree": 0}}, "HSE06-D3(BJ) against r²SCAN+rVV10": {"on_each_member's_sign": {"agree": 2, "disagree": 0}, "on_each_pair's_order": {"agree": 1, "disagree": 0}, "mean_difference": 0.245, "mean_absolute_difference_as_percent_of_the_mean_size": 59.8, "mean_absolute_difference_in_changes_between_members_as_percent_of_their_mean_size": 1.2}, "rev-vdW-DF2 against r²SCAN+rVV10": {"on_each_member's_sign": {"agree": 2, "disagree": 0}, "on_each_pair's_order": {"agree": 1, "disagree": 0}, "mean_difference": 0.145, "mean_absolute_difference_as_percent_of_the_mean_size": 35.4, "mean_absolute_difference_in_changes_between_members_as_percent_of_their_mean_size": 8.5}, "RPBE against r²SCAN+rVV10": {"on_each_member's_sign": {"agree": 1, "disagree": 1}, "on_each_pair's_order": {"agree": 1, "disagree": 0}, "mean_difference": 0.93, "mean_absolute_difference_as_percent_of_the_mean_size": 226.8, "mean_absolute_difference_in_changes_between_members_as_percent_of_their_mean_size": 85.4}, "ωB97M-V on a cluster against r²SCAN+rVV10": {"on_each_member's_sign": {"agree": 2, "disagree": 0}, "on_each_pair's_order": {"agree": 1, "disagree": 0}, "mean_difference": 0.235, "mean_absolute_difference_as_percent_of_the_mean_size": 57.3, "mean_absolute_difference_in_changes_between_members_as_percent_of_their_mean_size": 1.2}}}, {"quantity": "the adsorption energy, in eV", "methods_and_checks": ["Plane-wave PAW DFT on slabs in VASP 6.6.1, with no zero-point terms. A learned potential proposed the structures, r²SCAN+rVV10 converged them, and any other method is a single point on those. Where 17 saddles from the same search were set against experiments, mostly for small molecules on silicon and metals, r²SCAN+rVV10's energy from the gas was off by 0.38 eV on average (70% of their mean size), and too low in 16. Against seven measured activation energies of eliminations from silanes, halodisilanes and germanes in the gas, r²SCAN+rVV10 with zero-point terms was off by 0.18 eV on average (8%), and missed our mark on the changes between like reactions (0.28 eV off, or about 100% of their mean size). On those molecules ωB97M-V (7%) and CCSD(T) (5%) met our marks. The highest step of one atom's removal didn't predict the measured activation energies of eight whole etches of Si and SiO₂, and missed our mark. Three of those, all by halogens or their atoms, had a stage for which no path to a stable product was found, and the other five were off by 0.8 eV on average (about 80%). These checks, and any counts of repeated searches, are from calculations in our DFT code, another code. The quickest 26 of 28 steps that were searched afresh in both codes had the same sort of outcome, though in one a search found only a part of the path. Their r²SCAN+rVV10 barriers and other energies differed by a mean 0.018 eV (under 2%), and by at most 0.05 eV but for two reaction energies (0.13 and 0.28 eV), whose searches probably found different products. The other 2 weren't compared. RPBE has no dispersion term, so can put a state that dispersion binds, as it does a large adsorbed molecule, far too high. The methods' agreement is therefore also counted without it. A value “on a cluster” is a hybrid's on the slab, corrected to the named method on a cluster that is cut from it, and so isn't independent of that hybrid's."], "members": [{"member": "H₂O", "note": "Its own record lists a doubt.", "r²SCAN+rVV10": -1.56, "CCSD(T) on a cluster": -1.3, "HSE06-D3(BJ)": -1.43, "rev-vdW-DF2": -1.44, "RPBE": -0.82, "ωB97M-V on a cluster": -1.36}, {"member": "none", "r²SCAN+rVV10": -0.71, "HSE06-D3(BJ)": -0.61, "rev-vdW-DF2": -0.63, "RPBE": -0.32, "ωB97M-V on a cluster": -0.6}], "agreement": {"margin": 0.03, "all methods but CCSD(T) on a cluster and RPBE and ωB97M-V on a cluster": {"on_each_member's_sign": {"agree": 2, "disagree": 0}, "on_each_pair's_order": {"agree": 1, "disagree": 0}}, "all methods": {"on_each_member's_sign": {"agree": 2, "disagree": 0}, "on_each_pair's_order": {"agree": 1, "disagree": 0}}, "HSE06-D3(BJ) against r²SCAN+rVV10": {"on_each_member's_sign": {"agree": 2, "disagree": 0}, "on_each_pair's_order": {"agree": 1, "disagree": 0}, "mean_difference": 0.115, "mean_absolute_difference_as_percent_of_the_mean_size": 10.1, "mean_absolute_difference_in_changes_between_members_as_percent_of_their_mean_size": 3.5}, "rev-vdW-DF2 against r²SCAN+rVV10": {"on_each_member's_sign": {"agree": 2, "disagree": 0}, "on_each_pair's_order": {"agree": 1, "disagree": 0}, "mean_difference": 0.1, "mean_absolute_difference_as_percent_of_the_mean_size": 8.8, "mean_absolute_difference_in_changes_between_members_as_percent_of_their_mean_size": 4.7}, "RPBE against r²SCAN+rVV10": {"on_each_member's_sign": {"agree": 2, "disagree": 0}, "on_each_pair's_order": {"agree": 1, "disagree": 0}, "mean_difference": 0.565, "mean_absolute_difference_as_percent_of_the_mean_size": 49.8, "mean_absolute_difference_in_changes_between_members_as_percent_of_their_mean_size": 41.2}, "ωB97M-V on a cluster against r²SCAN+rVV10": {"on_each_member's_sign": {"agree": 2, "disagree": 0}, "on_each_pair's_order": {"agree": 1, "disagree": 0}, "mean_difference": 0.155, "mean_absolute_difference_as_percent_of_the_mean_size": 13.7, "mean_absolute_difference_in_changes_between_members_as_percent_of_their_mean_size": 10.6}}}, {"quantity": "the reaction energy, in eV", "methods_and_checks": ["Plane-wave PAW DFT on slabs in VASP 6.6.1, with no zero-point terms. A learned potential proposed the structures, r²SCAN+rVV10 converged them, and any other method is a single point on those. Where 17 saddles from the same search were set against experiments, mostly for small molecules on silicon and metals, r²SCAN+rVV10's energy from the gas was off by 0.38 eV on average (70% of their mean size), and too low in 16. Against seven measured activation energies of eliminations from silanes, halodisilanes and germanes in the gas, r²SCAN+rVV10 with zero-point terms was off by 0.18 eV on average (8%), and missed our mark on the changes between like reactions (0.28 eV off, or about 100% of their mean size). On those molecules ωB97M-V (7%) and CCSD(T) (5%) met our marks. The highest step of one atom's removal didn't predict the measured activation energies of eight whole etches of Si and SiO₂, and missed our mark. Three of those, all by halogens or their atoms, had a stage for which no path to a stable product was found, and the other five were off by 0.8 eV on average (about 80%). These checks, and any counts of repeated searches, are from calculations in our DFT code, another code. The quickest 26 of 28 steps that were searched afresh in both codes had the same sort of outcome, though in one a search found only a part of the path. Their r²SCAN+rVV10 barriers and other energies differed by a mean 0.018 eV (under 2%), and by at most 0.05 eV but for two reaction energies (0.13 and 0.28 eV), whose searches probably found different products. The other 2 weren't compared. RPBE has no dispersion term, so can put a state that dispersion binds, as it does a large adsorbed molecule, far too high. The methods' agreement is therefore also counted without it. A value “on a cluster” is a hybrid's on the slab, corrected to the named method on a cluster that is cut from it, and so isn't independent of that hybrid's. A relay comes back unchanged, so it can't change this energy. Any differences here only show which forms of the surface and the product each case's search found."], "members": [{"member": "H₂O", "note": "Its own record lists a doubt. It's to the lowest product found, which is at another bond or site than the path. The path's own is -0.32 eV in r²SCAN+rVV10. The lowest product also has Ge81–O98 formed, which its energy includes. r²SCAN+rVV10 chose that product, and in RPBE the record's other one is lower.", "r²SCAN+rVV10": -0.38, "HSE06-D3(BJ)": -0.21, "rev-vdW-DF2": -0.28, "RPBE": 0.08}, {"member": "none", "r²SCAN+rVV10": -0.38, "HSE06-D3(BJ)": -0.21, "rev-vdW-DF2": -0.27, "RPBE": 0.09, "ωB97M-V on a cluster": -0.22}], "agreement": {"margin": 0.03, "all methods but RPBE and ωB97M-V on a cluster": {"on_each_member's_sign": {"agree": 2, "disagree": 0}, "on_each_pair's_order": {"agree": 0, "disagree": 0, "too_close_to_tell": 1}}, "all methods": {"on_each_member's_sign": {"agree": 0, "disagree": 2}, "on_each_pair's_order": {"agree": 0, "disagree": 0, "too_close_to_tell": 1}}, "HSE06-D3(BJ) against r²SCAN+rVV10": {"on_each_member's_sign": {"agree": 2, "disagree": 0}, "on_each_pair's_order": {"agree": 0, "disagree": 0, "too_close_to_tell": 1}, "mean_difference": 0.17, "mean_absolute_difference_as_percent_of_the_mean_size": 44.7, "mean_absolute_difference_in_changes_between_members_as_percent_of_their_mean_size": null}, "rev-vdW-DF2 against r²SCAN+rVV10": {"on_each_member's_sign": {"agree": 2, "disagree": 0}, "on_each_pair's_order": {"agree": 0, "disagree": 0, "too_close_to_tell": 1}, "mean_difference": 0.105, "mean_absolute_difference_as_percent_of_the_mean_size": 27.6, "mean_absolute_difference_in_changes_between_members_as_percent_of_their_mean_size": null}, "RPBE against r²SCAN+rVV10": {"on_each_member's_sign": {"agree": 0, "disagree": 2}, "on_each_pair's_order": {"agree": 0, "disagree": 0, "too_close_to_tell": 1}, "mean_difference": 0.465, "mean_absolute_difference_as_percent_of_the_mean_size": 122.4, "mean_absolute_difference_in_changes_between_members_as_percent_of_their_mean_size": null}}}]}